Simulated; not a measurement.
{"formula": "BaLaCuTe3", "space_group": "Pnma", "property": "lattice thermal conductivity", "of": {"temperature_K": 300}, "method": {"name": "the phonons' Boltzmann equation with three-phonon, four-phonon and isotope scattering, and wave-like tunnelling between branches, on forces from r²SCAN+rVV10", "program": "The DFT code, phono3py 4.13 and FourPhonon 1.3, with our own scripts for the force constants", "known_error": "In our test of r²SCAN near 300 K on 44 crystals that are bonded in three dimensions, it lay typically 13% above single crystals' measured values and 50% above polycrystals', and one in ten was off by a factor of 2."}, "notes": ["The conductivity is a mean over directions, for the perfect lattice as it is at 0 K, whether or not that survives to this temperature.", "The force constants were fitted to the forces in 58 randomly displaced supercells, with Born charges found by perturbation theory with r²SCAN.", "The strongest bonds set the cubic forces' share, which says little of a loosely held atom.", "The carriers' medians are weighted by the heat that each mode carries, and that of the free path needn't be the product of the other two. These medians follow whichever modes still carry the heat, so more scattering can raise them.", "The carriers' speed along a direction is only its part that way, and the figures that name no direction are of the mean.", "Branches are counted from the lowest at each wavevector.", "The phonons' mesh has 325 wavevectors, and a listed mode's share of the heat is that of all its equivalent wavevectors together. The modes nearest Γ also stand for the longer waves that the mesh misses, so their shares, and those of the lowest frequencies, depend on the mesh.", "Tunnelling between branches is in the conductivity, and is left out of the shares of the heat and of the medians.", "An element's sites are numbered in the order in which the structure lists them.", "Wavevectors q are in the reciprocal axes of the conventional cell.", "The values leave out spin–orbit coupling.", "The remaining notes are on the crystal's structure and ground state.", "r²SCAN+rVV10 puts Cu's and Ag's filled d levels too high, so such a compound's gap is typically 0.6 to 1.1 eV too narrow, and can close.", "With spin–orbit coupling a gap in r²SCAN+rVV10 is usually too narrow, so it needn't be nearer the real one than the gap without."], "caution": "The crystal's structure or ground state is in some doubt; see the notes after the results.", "structure": {"cell": {"a": 11.927, "b": 4.52, "c": 14.762}, "sites": [["Ba", "4c", 0.2247, 0.25, 0.0031], ["La", "4c", 0.4854, 0.25, 0.7601], ["Cu", "4c", 0.2602, 0.25, 0.2835], ["Te", "4c", 0.0912, 0.25, 0.3987], ["Te", "4c", 0.2402, 0.25, 0.6806], ["Te", "4c", 0.4447, 0.25, 0.3844]], "relaxed_in": "r²SCAN+rVV10", "starting_structure": "a measured one from the Crystallography Open Database"}, "values": {"conductivity_W_per_m_K": 1.2, "conductivity_by_axis_W_per_m_K": {"a": 0.93, "b": 1.8, "c": 0.77}, "isotopically_pure_conductivity_W_per_m_K": 1.2, "conductivity_in_100_nm_grains_W_per_m_K": 0.96, "conductivity_by_axis_within_one_100_nm_grain_W_per_m_K": {"a": 0.82, "b": 1.5, "c": 0.56}, "frequency_below_which_heat_is_carried_in_100_nm_grains_cm-1": {"50%": 38, "90%": 95}, "percent_of_heat_by_the_lowest_three_branches_in_100_nm_grains": 42, "lattice_thermal_diffusivity_mm2_per_s": 0.95, "isochoric_heat_capacity_MJ_per_m3_K": 1.22, "heat_carriers": {"median_free_path_nm": 16, "median_speed_km_per_s": 1.4, "median_lifetime_ps": 12, "percent_of_heat_capacity_that_carries_half_the_heat": 1.9}, "heat_carriers_along_the_best_direction": {"median_speed_km_per_s": 1.2, "median_lifetime_ps": 11, "percent_of_heat_capacity_that_carries_half_the_heat": 1.4}, "heat_carriers_along_the_worst_direction": {"median_speed_km_per_s": 1.2, "median_lifetime_ps": 18, "percent_of_heat_capacity_that_carries_half_the_heat": 0.25}, "frequency_below_which_heat_is_carried_cm-1": {"50%": 34, "90%": 89}, "percent_of_heat_by_frequency_cm-1": {"0 to 20": 25, "20 to 40": 38, "40 to 60": 19, "60 to 80": 6, "80 to 100": 7, "100 to 120": 2, "over 120": 4}, "percent_of_heat_by_branch": {"1": 18, "2": 16, "3": 16, "4": 9, "5": 4, "6": 4, "7 to 72": 35}, "modes_that_carry_the_most_heat": [{"branch": 3, "at": "q = (0, 0, 1/5)", "equivalent_wavevectors": 2, "frequency_cm-1": 13, "speed_km_per_s": 2.7, "lifetime_ps": 110, "percent_of_heat": 4.0}, {"branch": 3, "at": "q = (0, 1/13, 0)", "equivalent_wavevectors": 2, "frequency_cm-1": 20, "speed_km_per_s": 3.4, "lifetime_ps": 26, "percent_of_heat": 2.0}, {"branch": 1, "at": "q = (0, 1/13, 1/5)", "equivalent_wavevectors": 4, "frequency_cm-1": 12, "speed_km_per_s": 1.7, "lifetime_ps": 60, "percent_of_heat": 1.9}, {"branch": 4, "at": "q = (0, 1/13, 1/5)", "equivalent_wavevectors": 4, "frequency_cm-1": 25, "speed_km_per_s": 3.2, "lifetime_ps": 14, "percent_of_heat": 1.6}, {"branch": 1, "at": "q = (1/5, 1/13, 1/5)", "equivalent_wavevectors": 8, "frequency_cm-1": 14, "speed_km_per_s": 1.7, "lifetime_ps": 27, "percent_of_heat": 1.4}, {"branch": 4, "at": "q = (1/5, 1/13, 1/5)", "equivalent_wavevectors": 8, "frequency_cm-1": 29, "speed_km_per_s": 2.0, "lifetime_ps": 16, "percent_of_heat": 1.2}, {"branch": 1, "at": "q = (0, 1/13, 0)", "equivalent_wavevectors": 2, "frequency_cm-1": 10, "speed_km_per_s": 1.8, "lifetime_ps": 55, "percent_of_heat": 1.2}, {"branch": 2, "at": "q = (1/5, 0, 0)", "equivalent_wavevectors": 2, "frequency_cm-1": 11, "speed_km_per_s": 1.9, "lifetime_ps": 51, "percent_of_heat": 1.1}], "heat_capacity_weighted_anharmonic_linewidth_percent_of_frequency": 3.1, "that_linewidth_without_four_phonon_scattering_percent": 2.0, "cubic_forces_at_classical_thermal_displacements_percent_of_harmonic": 22, "four_phonon_percent_of_heat_carrying_phonons_scattering": 11, "tunnelling_percent_of_conductivity": 15}, "ground_state": {"method": "r²SCAN+rVV10", "program": "dft", "energy_above_hull_meV_per_atom": 0, "magnetic_order": "none"}, "notes_on_the_results": {"notes": ["The conductivity would be 12% higher without four-phonon scattering, and 1% lower in the relaxation-time approximation.", "Our own correction for the longest sound waves, which phono3py's mesh samples poorly, gives 8% of the conductivity.", "The grains' walls are taken to scatter every phonon. The conductivity in grains includes 0.18 W/(m K) of tunnelling, which was calculated again with the walls' scattering added to the modes' widths. The values by axis within one grain include tunnelling.", "Tunnelling isn't calculated again for the mean values without four-phonon scattering and with one isotope of each element, but is held at 0.18 W/(m K).", "By the fitted force constants, the lowest optical mode at Γ is 20 cm⁻¹, moving the atoms mostly along a, with 45% of its kinetic energy on Te (22% on Te1 and 17% on Te3), 30% on Ba and 21% on La; and the lowest mode of the waves that double the cell, at q = (0, 0, 1/2), is 15 cm⁻¹, moving the atoms mostly along a, with 51% of its kinetic energy on Te (19% on Te1 and 16% on Te2), 21% on La and 20% on Ba. Under 40 cm⁻¹ the fit can be off by tens of cm⁻¹, and can hide a weak instability. A mode can be low because its atoms are heavy, so these shares needn't show which atom is held most loosely.", "A separate calculation of its harmonic spectrum, by frozen waves, found no imaginary mode at its own wavevectors.", "The remaining notes are on the crystal's structure and ground state.", "The ground state's band edges weren't searched for again with spin–orbit coupling, so its gap with that may be too wide."]}, "run_times": {"this_property": ["Drawing of randomly displaced supercells: 2 s on 4 vCPUs (AMD EPYC).", "r²SCAN+rVV10 single point, 62 runs: from 26 s (96 atoms, 2 k-points) to 2.3 min (120 atoms, 2×2×2 k-mesh) on 16 vCPUs (AMD EPYC), summing to 57 min.", "r²SCAN DFPT permittivity and Born charges with their ground state (24 atoms, 40 k-points, further k-points of its own for the field's response): 3.2 min on 16 vCPUs (AMD EPYC).", "phono3py and FourPhonon, phonon Boltzmann transport with three-phonon scattering and randomly sampled four-phonon processes, after a fit of force constants to given forces (24 atoms, 325 three-phonon q-points): 4.8 min on 16 vCPUs (Intel Xeon).", "Together these used 17 vCPU-hours."]}}